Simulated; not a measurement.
{"material": "amorphous SiO₂/largely crystalline HfO₂ with an oxide layer of 75% Ca and 25% W", "family": "dipole layers between amorphous silica and largely crystalline hafnia", "design": {"dopant": "W", "codopant": "Ca", "share": 75}, "added_cations_1e14_per_cm2": {"Ca": 5.44, "W": 1.81}, "method": "Learned potentials made this structure. NEP89 quenched the two films, and PET-MAD relaxed them, and then, with every mass set to 25 u, melted the middle of the stack at 5000 K, held it at 3200 K for 4.5 ps, cooled it to 1400 K in 9 ps and then to 100 K, and relaxed it. r²SCAN at 500 eV (PAW, Γ point, dipole correction) then relaxed it for up to 12 steps, towards 0.12 eV/Å. Atoms tagged 0 stayed where the potentials put them, and those tagged 2 moved as one body. The undoped stacks' and crystalline oxides' values were calculated beforehand in the DFT code, with the same PAW files. A threshold shift is the vacuum step of a blank, which is the same stack with a layer of HfO₂, less this stack's.", "check_against_measurements": "This method missed its check: for six elements, differences between mean shifts were 0.32 V off, where 0.25 was allowed and predicting no change gives 0.44. That supports a large change's direction, and not its size. The other quantities are unchecked. No measured shift was compared for Ca. No measured shift was compared for W.", "limits": "There is no silicon channel, gate metal or fixed charge, and the layer was put at the interface by hand. The potentials have no explicit long-range electrostatics. PET-MAD's energies favour large dipoles more than r²SCAN's do, so it probably exaggerates differences between layers. The slab's free faces can set its gap. The melt's height is fixed by an assumed volume for each oxide, which the added thickness mostly repeats.", "note": "This is one small glass. Its step scatters from glass to glass by 0.6 to 1.2 V, depending on the layer, so only the mean of many is a prediction. A state's shares are as the DFT code divides it among the atoms, and another division would give other shares.", "zero_of_the_shifts": "The blank only adds HfO₂ to HfO₂, which should shift nothing, yet its vacuum step lies 0.26 ± 0.05 V from that of the stack with no layer, for an unknown cause. So the zero of these shifts is unsure by about that much, and those from the blank were mostly more negative than the measured ones.", "threshold_shift_of_all_cells_V": {"mean": -0.67, "standard_error": 0.084, "cells": 128, "mean_from_the_stack_with_no_layer": -0.406}, "r2SCAN": {"vacuum_step_hafnia_less_silica_eV": -0.18, "slab_gap_eV": 2.714, "highest_filled_state_shares": {"O": 0.95, "Si": 0.0, "Hf": 0.04, "Ca": 0.0, "W": 0.0}, "lowest_empty_state_shares": {"O": 0.41, "Si": 0.01, "Hf": 0.02, "Ca": 0.01, "W": 0.56}, "threshold_shift_V": -1.51, "largest_force_left_eV_per_angstrom": 0.061, "dopants": {"Ca": {"effective_coordination_number": 4.58, "oxygen_bond_angstrom": 2.311, "share_of_its_oxygens_on_Si": 0.38, "share_of_its_oxygens_on_Hf": 0.54}, "W": {"effective_coordination_number": 4.7, "oxygen_bond_angstrom": 1.854, "share_of_its_oxygens_on_Si": 0.2, "share_of_its_oxygens_on_Hf": 0.5}}, "Si_O_Si_bridges": 44, "oxygens_on_one_Si": 8, "O_O_bonds": 0}, "structure_from_the_learned_potentials": {"cell_angstrom": [10.5, 10.5, 29.0], "elements": "O O O O O O O O O Si O O Si Si O Si Si Si O O O O O O O Si O O O O O Si O O O O O O O O O O Si Si Si O Si O O O Si O O O Si Si O O Si Si Si O Si O Si Si O O Si O Si Si O Hf O O O O O O O Hf Hf O O O Hf Hf O Hf O O O Hf Hf O Hf O O O Hf O O O O O O Hf O O O O Hf O O Hf O Hf Hf O O O O Hf O Hf O O O O O Hf O Hf Hf O Hf Hf O Hf O Hf O O Ca O O O O O O O Ca O O W Ca O O O W Ca Ca Ca", "tags": "10010001001010111010110111011000110111100011001000000010111011111011000022212112122111212112221111111212121121222111112212211211122222122122212211111111111111111111", "positions_angstrom": [[2.78, 2.239, 10.21], [7.977, 2.748, 6.887], [0.426, 9.484, 7.469], [3.302, 2.285, 12.819], [2.584, 2.646, 5.76], [4.185, 0.449, 6.221], [9.515, 9.741, 5.283], [1.708, 6.069, 9.938], [2.039, 4.202, 7.786], [7.746, 1.691, 8.083], [10.187, 9.13, 12.065], [6.371, 1.012, 7.626], [2.218, 0.904, 9.498], [0.568, 9.525, 5.843], [5.306, 4.402, 13.443], [5.286, 5.004, 9.701], [2.195, 5.942, 11.522], [9.56, 9.828, 8.257], [5.577, 0.613, 10.219], [1.297, 8.131, 5.346], [8.724, 6.073, 10.093], [3.233, 10.064, 9.76], [8.597, 4.931, 5.646], [7.938, 7.815, 11.712], [7.589, 2.108, 9.647], [0.099, 6.096, 13.7], [0.085, 3.268, 6.258], [6.602, 5.498, 15.424], [5.754, 6.328, 10.512], [8.351, 9.051, 7.502], [9.152, 0.88, 8.087], [5.559, 10.349, 6.879], [6.608, 2.284, 12.063], [9.376, 5.764, 12.69], [2.138, 6.81, 7.521], [0.837, 0.345, 9.996], [9.407, 9.055, 9.697], [7.271, 4.907, 11.842], [1.207, 6.709, 12.547], [9.245, 4.48, 8.23], [2.243, 1.184, 7.912], [7.773, 6.522, 7.597], [8.271, 6.192, 11.632], [5.066, 7.274, 11.607], [9.147, 3.828, 6.721], [1.614, 5.299, 5.463], [6.662, 3.744, 12.765], [8.038, 7.598, 5.26], [1.598, 0.23, 5.51], [6.657, 4.666, 8.856], [1.607, 3.85, 6.268], [4.051, 5.562, 8.779], [10.165, 6.702, 6.626], [6.602, 9.758, 5.739], [6.931, 1.239, 10.854], [1.216, 6.734, 6.186], [2.37, 4.382, 11.799], [5.656, 6.997, 13.119], [4.84, 9.769, 9.696], [2.69, 1.112, 6.342], [5.405, 5.818, 14.287], [4.113, 6.302, 15.113], [8.819, 9.162, 11.265], [5.165, 8.73, 10.911], [3.382, 3.089, 11.457], [8.066, 5.465, 8.777], [4.711, 3.848, 10.717], [7.871, 10.494, 11.344], [8.619, 6.443, 6.224], [5.19, 9.317, 8.111], [2.451, 5.576, 8.534], [8.099, 9.102, 5.89], [5.651, 4.048, 21.923], [4.181, 7.548, 23.31], [2.886, 2.301, 23.685], [7.058, 5.759, 20.024], [5.328, 9.298, 23.736], [9.544, 5.87, 19.798], [8.282, 10.288, 15.633], [8.18, 4.05, 21.733], [4.816, 4.074, 18.18], [6.768, 5.798, 22.214], [1.517, 2.301, 22.21], [9.616, 2.285, 19.859], [7.072, 2.432, 19.988], [1.784, 9.214, 20.043], [1.518, 9.3, 22.208], [3.568, 7.908, 16.188], [0.079, 2.298, 23.737], [3.176, 0.547, 19.655], [4.507, 0.713, 18.011], [2.886, 9.303, 23.683], [2.884, 5.804, 23.684], [4.181, 0.548, 23.313], [0.654, 2.419, 18.298], [1.815, 2.264, 20.065], [3.228, 4.081, 19.635], [9.791, 7.735, 17.902], [9.907, 3.952, 18.02], [10.367, 0.896, 14.137], [8.501, 7.598, 19.58], [2.931, 7.55, 21.726], [4.325, 9.284, 19.69], [5.326, 5.797, 23.735], [4.539, 7.321, 18.005], [8.135, 5.801, 23.689], [4.394, 5.826, 19.949], [5.81, 5.823, 18.486], [0.401, 4.051, 21.924], [7.062, 9.269, 20.062], [0.402, 7.55, 21.922], [0.079, 9.3, 23.736], [9.432, 7.55, 23.316], [0.88, 1.961, 16.224], [7.015, 0.555, 18.184], [5.787, 9.361, 18.286], [7.34, 4.3, 17.712], [8.461, 0.597, 19.621], [4.18, 4.047, 23.314], [8.181, 0.55, 21.731], [9.607, 9.383, 19.798], [8.137, 2.302, 23.69], [8.182, 7.549, 21.731], [0.544, 9.331, 18.317], [1.885, 5.861, 20.01], [6.768, 2.3, 22.215], [4.335, 2.282, 19.94], [8.645, 2.442, 16.143], [2.079, 7.839, 17.759], [2.931, 0.55, 21.727], [5.653, 0.55, 21.923], [9.434, 0.548, 23.314], [0.402, 0.55, 21.919], [1.516, 5.801, 22.21], [3.143, 7.497, 19.614], [5.328, 2.299, 23.74], [6.769, 9.299, 22.213], [5.725, 2.255, 18.485], [5.655, 7.549, 21.922], [9.431, 4.049, 23.317], [8.137, 9.302, 23.688], [8.634, 4.104, 19.582], [2.928, 4.05, 21.729], [0.078, 5.8, 23.738], [0.78, 9.133, 13.958], [7.626, 3.513, 14.072], [7.096, 7.605, 18.008], [10.167, 7.299, 14.673], [1.911, 0.455, 18.104], [9.809, 0.647, 17.929], [5.019, 9.218, 16.399], [0.677, 4.819, 14.412], [1.336, 2.834, 13.985], [5.915, 2.579, 16.181], [3.484, 6.912, 11.628], [7.31, 3.589, 15.921], [8.544, 8.027, 16.046], [2.691, 9.223, 15.066], [2.061, 3.9, 18.058], [0.265, 9.656, 16.174], [9.811, 0.698, 15.833], [1.164, 8.74, 10.36], [0.617, 5.798, 18.07], [3.167, 0.602, 16.181]]}, "structure_after_r2SCAN": {"cell_angstrom": [10.5, 10.5, 29.0], "elements": "O O O O O O O O O Si O O Si Si O Si Si Si O O O O O O O Si O O O O O Si O O O O O O O O O O Si Si Si O Si O O O Si O O O Si Si O O Si Si Si O Si O Si Si O O Si O Si Si O Hf O O O O O O O Hf Hf O O O Hf Hf O Hf O O O Hf Hf O Hf O O O Hf O O O O O O Hf O O O O Hf O O Hf O Hf Hf O O O O Hf O Hf O O O O O Hf O Hf Hf O Hf Hf O Hf O Hf O O Ca O O O O O O O Ca O O W Ca O O O W Ca Ca Ca", "tags": "10010001001010111010110111011000110111100011001000000010111011111011000022212112122111212112221111111212121121222111112212211211122222122122212211111111111111111111", "positions_angstrom": [[2.834, 2.236, 10.217], [7.977, 2.748, 6.887], [0.426, 9.484, 7.469], [3.533, 2.319, 12.81], [2.584, 2.646, 5.76], [4.185, 0.449, 6.221], [9.515, 9.741, 5.283], [1.73, 6.04, 9.928], [2.039, 4.202, 7.786], [7.746, 1.691, 8.083], [10.216, 9.16, 12.066], [6.371, 1.012, 7.626], [2.235, 0.916, 9.502], [0.568, 9.525, 5.843], [5.487, 4.468, 13.449], [5.305, 5.04, 9.681], [2.257, 5.916, 11.491], [9.56, 9.828, 8.257], [5.605, 0.632, 10.22], [1.297, 8.131, 5.346], [8.78, 6.116, 10.054], [3.248, 10.087, 9.749], [8.597, 4.931, 5.646], [7.914, 7.908, 11.595], [7.595, 2.144, 9.629], [0.172, 6.28, 13.634], [0.085, 3.268, 6.258], [6.943, 5.693, 15.232], [5.802, 6.388, 10.426], [8.351, 9.051, 7.502], [9.152, 0.88, 8.087], [5.559, 10.349, 6.879], [6.643, 2.345, 12.036], [9.321, 6.045, 12.763], [2.138, 6.81, 7.521], [0.856, 0.352, 9.989], [9.43, 9.085, 9.695], [7.346, 4.961, 11.73], [1.23, 6.757, 12.391], [9.245, 4.48, 8.23], [2.243, 1.184, 7.912], [7.773, 6.522, 7.597], [8.292, 6.297, 11.585], [5.124, 7.296, 11.558], [9.147, 3.828, 6.721], [1.614, 5.299, 5.463], [6.806, 3.809, 12.712], [8.038, 7.598, 5.26], [1.598, 0.23, 5.51], [6.657, 4.666, 8.856], [1.607, 3.85, 6.268], [4.051, 5.562, 8.779], [10.165, 6.702, 6.626], [6.602, 9.758, 5.739], [6.956, 1.283, 10.85], [1.216, 6.734, 6.186], [2.419, 4.355, 11.802], [5.798, 7.059, 13.02], [4.852, 9.799, 9.692], [2.69, 1.112, 6.342], [5.644, 5.915, 14.23], [4.395, 6.428, 15.09], [8.852, 9.228, 11.263], [5.141, 8.759, 10.898], [3.483, 3.09, 11.437], [8.066, 5.465, 8.777], [4.757, 3.889, 10.697], [7.925, 10.569, 11.338], [8.619, 6.443, 6.224], [5.19, 9.317, 8.111], [2.451, 5.576, 8.534], [8.099, 9.102, 5.89], [6.215, 4.386, 21.687], [4.745, 7.887, 23.074], [3.449, 2.64, 23.449], [7.607, 6.099, 19.786], [5.892, 9.637, 23.5], [10.088, 6.192, 19.567], [8.683, 10.634, 15.469], [8.744, 4.388, 21.497], [5.335, 4.406, 17.976], [7.331, 6.137, 21.978], [2.08, 2.64, 21.974], [10.162, 2.611, 19.632], [7.621, 2.772, 19.767], [2.325, 9.565, 19.804], [2.082, 9.639, 21.972], [4.007, 8.182, 16.008], [0.643, 2.637, 23.501], [3.684, 0.881, 19.398], [5.033, 1.033, 17.791], [3.45, 9.642, 23.447], [3.448, 6.143, 23.448], [4.745, 0.887, 23.077], [1.16, 2.739, 18.068], [2.348, 2.584, 19.815], [3.75, 4.414, 19.391], [10.312, 8.067, 17.715], [10.416, 4.273, 17.783], [10.766, 1.115, 13.915], [9.034, 7.921, 19.361], [3.495, 7.889, 21.49], [4.854, 9.615, 19.468], [5.89, 6.136, 23.5], [5.059, 7.649, 17.784], [8.699, 6.14, 23.453], [4.938, 6.165, 19.737], [6.328, 6.152, 18.273], [0.965, 4.389, 21.688], [7.596, 9.588, 19.82], [0.966, 7.889, 21.687], [0.643, 9.638, 23.5], [9.996, 7.888, 23.08], [1.262, 2.258, 16.0], [7.525, 0.877, 17.989], [6.29, 9.698, 18.072], [7.85, 4.603, 17.496], [8.991, 0.921, 19.403], [4.744, 4.386, 23.078], [8.745, 0.888, 21.495], [10.147, 9.714, 19.606], [8.701, 2.64, 23.454], [8.746, 7.887, 21.495], [1.062, 9.67, 18.111], [2.428, 6.189, 19.757], [7.332, 2.639, 21.98], [4.859, 2.607, 19.728], [9.126, 2.738, 15.951], [2.581, 8.17, 17.544], [3.494, 0.889, 21.491], [6.217, 0.889, 21.687], [9.997, 0.887, 23.078], [0.966, 0.888, 21.683], [2.08, 6.14, 21.974], [3.68, 7.824, 19.396], [5.891, 2.637, 23.504], [7.333, 9.638, 21.977], [6.241, 2.577, 18.299], [6.219, 7.887, 21.686], [9.995, 4.388, 23.081], [8.7, 9.641, 23.452], [9.168, 4.431, 19.364], [3.492, 4.389, 21.493], [0.642, 6.139, 23.502], [1.146, 9.339, 13.807], [7.914, 3.624, 13.881], [7.608, 7.935, 17.772], [10.516, 7.541, 14.597], [2.441, 0.774, 17.81], [10.31, 0.942, 17.725], [5.439, 9.546, 16.172], [0.675, 4.962, 14.316], [1.588, 3.073, 13.896], [6.389, 2.82, 16.05], [3.573, 6.83, 11.627], [7.765, 3.849, 15.743], [8.986, 8.41, 15.93], [3.128, 9.427, 14.812], [2.575, 4.208, 17.812], [0.678, 9.924, 15.956], [10.25, 0.985, 15.634], [1.149, 8.723, 10.335], [1.123, 6.121, 17.822], [3.878, 0.832, 15.824]]}, "run_times": ["melt and quench of 2 cells with the learned potential PET-MAD, 64 runs (164 atoms): 2,000 to 4,723 s each on 4 vCPUs (AMD EPYC, Intel Xeon).", "r²SCAN relaxation, 128 runs (164 atoms): 108 to 701 s each on 16 vCPUs (AMD EPYC, Intel Xeon).", "HSE06 single point, 4 runs (164 atoms): 412 to 460 s each on 16 vCPUs (AMD EPYC)."]}